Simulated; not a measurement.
{"material": "P6₃/mmc WB₂(0001) on Cmcm ZrSi(111)", "family": "joints between two conductors", "design": {"substrate": "ZrSi", "film": "WB2", "fit": 1}, "method": "One abrupt interface between two stoichiometric slabs in vacuum, at 0 K, with the film strained to the substrate. Indices are on the axes of each space group's standard setting. Each crystal was relaxed beforehand in r²SCAN+rVV10 in VASP. The learned potential PET-MAD ranked its faces and endings, and with D3 chose the arrangement, and but for magnetic metals and some other magnets set the film's thinning and inner displacements and each slab's far face, which DFT holds as they are. r²SCAN+rVV10 in our DFT code (PAW, 480 eV, dipole correction) relaxed up to 6 Å on each side of the interface, and the same atoms of each slab alone, for up to three pairs of endings. The values are those of the pair with the highest work of separation less the cost of its two cuts, which is the potential's less what the bare slabs gain in DFT.", "check_against_measurements": {"summary": "The works were compared with published values for 30 pairs. The 6 pairs of solid elements, whose values rest on estimated surface energies, were 0.27 J/m² off (root mean square), but the 24 of a metal on a carbide, nitride or boride, mostly measured as liquid drops and then raised by 28% (the median by which the solid metals' calculated surface energies exceed their liquids' measured surface tensions), were 1.3 J/m² too high on average, and their differences hardly beat predicting none (1.15 against 1.26 J/m²). The work functions of 41 faces, nearly all of elements, were 0.31 eV off, and 0.11 eV too low on average. Works between other compounds, and the distance, are unchecked. About a fifth of the library was added after this comparison: most of its magnets, ordered alloys and semimetals, every crystal of over 24 atoms, and those with Pr, Nd or a noble gas.", "properties": {"work of separation": {"bar": "missed, with an error in a change of 1.18 J/m², against a bar of 0.45 and 1.44 for predicting no change", "least_change_taken_as_resolved": "1.45 J/m²"}, "contact potential": {"bar": "missed, with an error in a change of 0.41 eV, against a bar of 0.30 and 0.82 for predicting no change", "least_change_taken_as_resolved": "0.45 eV"}}}, "warnings": ["Nothing tests how far the two crystals would react in time, or whether this interface could be grown. Other faces, endings or oxygen contents can give very different values."], "substrate": {"formula": "ZrSi", "space_group": "Cmcm", "lattice_lengths_A": [3.763, 9.933, 3.751], "face": "(111)", "cells_in_the_ending": 1, "outer_planes_before_relaxing": "ZrSi, ZrSi at 0.8 Å, ZrSi at 2.7 Å", "on_the_relaxed_bare_face": "each element's outermost atom lies at a depth of 0.0 Å for Si and 0.4 Å for Zr", "bare_work_function_eV": 4.2}, "film": {"formula": "WB2", "space_group": "P6_3/mmc", "lattice_lengths_A": [3.006, 3.006, 13.93], "face": "(0001)", "cells_in_the_ending": 1, "outer_planes_before_relaxing": "W, B at 1.6 Å, B at 2.2 Å", "on_the_relaxed_bare_face": "each element's outermost atom lies at a depth of 0.0 Å for W and 1.5 Å for B", "note": "The lattice lengths are the unstrained crystal's, and the bare levels the strained film's.", "bare_work_function_eV": 4.92}, "fit": "7 cells of WB₂(0001) on 2 of ZrSi(111), with [1-100] along [1-10], in 54.6 Å² and 124 atoms; the film is strained by +2.0% and −2.2% in the plane and +0.2% along its normal", "values": {"work_of_separation_J_per_m2": 4.2, "shortest_distance_across_A": 2.47, "contact_potential_eV": 0.72}, "standard_errors": {}, "definitions": {"work_of_separation_J_per_m2": "The energy to part the interface into two relaxed slabs, with the film still strained.", "shortest_distance_across_A": "The shortest distance between an atom of the substrate and one of the film.", "contact_potential_eV": "The film's work function less the substrate's, on the bare faces that join."}, "search": ["the learned potential PET-MAD, with D3's dispersion, relaxed 32 placings of 2 pairs of endings, and has a work of separation of 4.80 J/m² for this one", "ZrSi ends, before relaxing and in one cell of its face, in ZrSi, ZrSi at 0.8 Å, ZrSi at 2.7 Å", "WB₂ ends, before relaxing and in one cell of its face, in W, B at 1.6 Å, B at 2.2 Å"], "other_endings": [], "bonding": "shortest distance across 2.47 Å (W–Si, the film's atom first); contacts within 1.17 times their covalent radii and 0.7 Å of both atoms' shortest: W–Si 18.3 per nm² at 2.47–3.16 Å, W–Zr 18.3 per nm² at 2.86–3.49 Å", "structure": {"cell_A": [[5.311, 0.0, 0.0], [-2.645, 10.286, 0.0], [0.0, 0.0, 40.32]], "symbols": "Si Zr Zr Si Si Zr Zr Si Si Zr Zr Si Si Zr Zr Si Si Zr Zr Si Si Zr Zr Si Si Zr Zr Si Si Zr Zr Si Si Zr Zr Si Si Zr Zr Si B B W B B W B B W B B W B B W B B W B B W B B W B B W B B W B B W B B W B B W B B W B B W B B W B B W B B W B B W B B W B B W B B W B B W B B W B B W B B W B B W B B W", "substrate_atoms": 40, "positions_from_the_learned_potential_A": [[0.14, 4.82, 7.36], [0.05, 2.16, 7.74], [2.7, 4.22, 8.22], [2.67, 1.48, 8.13], [4.04, 2.44, 10.03], [0.04, 4.86, 10.18], [1.33, 1.77, 10.71], [2.61, 4.19, 10.9], [2.72, 0.01, 12.57], [4.02, 2.41, 12.75], [1.32, 4.48, 13.28], [1.28, 1.75, 13.46], [2.71, 2.69, 15.15], [0.0, 10.27, 15.35], [-0.04, 2.04, 15.87], [1.3, 4.46, 15.95], [1.56, 0.28, 18.47], [2.56, 2.78, 17.87], [-0.05, 4.76, 18.2], [-0.19, 2.01, 18.59], [1.47, 9.96, 7.36], [1.38, 7.3, 7.74], [-1.27, 9.37, 8.22], [-1.31, 6.62, 8.13], [0.07, 7.59, 10.03], [1.38, 10.0, 10.18], [2.66, 6.92, 10.71], [-1.37, 9.33, 10.9], [-1.26, 5.15, 12.57], [0.04, 7.56, 12.75], [2.65, 9.62, 13.28], [2.61, 6.89, 13.46], [-1.25, 7.85, 15.15], [3.99, 5.12, 15.3], [1.32, 7.19, 15.89], [2.66, 9.6, 15.95], [2.66, 5.44, 17.78], [-1.34, 7.85, 17.93], [1.44, 9.88, 18.21], [1.2, 7.22, 18.68], [3.57, 0.33, 32.94], [1.8, 0.33, 32.96], [0.03, 9.14, 31.37], [1.77, 0.33, 29.78], [0.03, 9.15, 29.13], [1.77, 0.33, 27.57], [3.54, 0.33, 25.98], [0.0, 9.15, 25.98], [1.78, 0.33, 24.39], [0.03, 9.15, 22.82], [1.79, 0.33, 22.16], [-0.01, 9.11, 20.61], [0.92, 7.68, 32.94], [-0.84, 7.68, 32.96], [0.03, 6.21, 31.37], [-0.88, 7.68, 29.78], [0.03, 6.21, 29.13], [-0.87, 7.68, 27.57], [0.9, 7.68, 25.98], [0.0, 6.21, 25.98], [-0.88, 7.68, 24.4], [0.02, 6.2, 22.83], [-0.91, 7.69, 22.19], [-0.06, 6.25, 20.66], [-1.74, 9.15, 32.94], [1.81, 9.15, 32.96], [2.68, 7.67, 31.37], [1.78, 9.15, 29.78], [2.68, 7.68, 29.13], [1.78, 9.15, 27.57], [-1.76, 9.15, 25.98], [2.66, 7.68, 25.98], [1.78, 9.15, 24.4], [2.66, 7.67, 22.83], [1.76, 9.15, 22.16], [2.67, 7.71, 20.65], [0.92, 4.74, 32.94], [-0.85, 4.74, 32.96], [0.02, 3.27, 31.37], [-0.88, 4.74, 29.78], [0.02, 3.27, 29.13], [-0.88, 4.74, 27.57], [0.89, 4.74, 25.98], [-0.0, 3.27, 25.98], [-0.88, 4.74, 24.39], [0.04, 3.27, 22.82], [-0.9, 4.73, 22.15], [0.11, 3.31, 20.66], [3.57, 6.21, 32.94], [1.81, 6.21, 32.96], [2.68, 4.74, 31.37], [1.78, 6.21, 29.78], [2.68, 4.74, 29.13], [1.78, 6.21, 27.57], [3.55, 6.21, 25.98], [2.66, 4.74, 25.98], [1.78, 6.2, 24.38], [2.68, 4.73, 22.77], [1.76, 6.19, 22.13], [2.64, 4.75, 20.53], [0.91, 1.8, 32.94], [4.46, 1.8, 32.96], [0.02, 0.33, 31.37], [4.43, 1.8, 29.78], [0.02, 0.33, 29.13], [4.43, 1.8, 27.57], [0.89, 1.8, 25.98], [-0.0, 0.33, 25.98], [4.44, 1.8, 24.39], [0.03, 0.33, 22.83], [4.45, 1.8, 22.15], [0.07, 0.31, 20.64], [3.57, 3.27, 32.94], [1.81, 3.27, 32.96], [2.68, 1.8, 31.37], [1.77, 3.27, 29.78], [2.68, 1.8, 29.13], [1.78, 3.27, 27.57], [3.55, 3.27, 25.98], [2.65, 1.8, 25.98], [1.79, 3.27, 24.38], [2.7, 1.8, 22.79], [1.84, 3.25, 22.13], [2.76, 1.71, 20.59]], "relaxed_positions_A": [[0.14, 4.82, 7.36], [0.05, 2.16, 7.74], [2.7, 4.22, 8.22], [2.67, 1.48, 8.13], [4.04, 2.44, 10.03], [0.04, 4.86, 10.18], [1.33, 1.77, 10.71], [2.61, 4.19, 10.9], [2.72, 0.01, 12.57], [4.02, 2.41, 12.75], [1.32, 4.48, 13.28], [1.28, 1.75, 13.46], [2.71, 2.7, 15.16], [0.0, 10.28, 15.35], [-0.03, 2.07, 15.85], [1.31, 4.49, 15.97], [1.57, 0.32, 18.49], [2.58, 2.82, 17.9], [-0.03, 4.79, 18.23], [-0.18, 2.05, 18.59], [1.47, 9.96, 7.36], [1.38, 7.3, 7.74], [-1.27, 9.37, 8.22], [-1.31, 6.62, 8.13], [0.07, 7.59, 10.03], [1.38, 10.0, 10.18], [2.66, 6.92, 10.71], [-1.37, 9.33, 10.9], [-1.26, 5.15, 12.57], [0.04, 7.56, 12.75], [2.65, 9.62, 13.28], [2.61, 6.89, 13.46], [-1.24, 7.87, 15.17], [4.0, 5.14, 15.31], [1.33, 7.22, 15.89], [2.68, 9.63, 15.99], [2.68, 5.49, 17.79], [-1.32, 7.9, 17.95], [1.42, 9.91, 18.24], [1.21, 7.26, 18.69], [3.56, 0.36, 32.99], [1.8, 0.36, 33.0], [0.03, 9.17, 31.42], [1.77, 0.36, 29.83], [0.03, 9.17, 29.18], [1.77, 0.36, 27.62], [3.54, 0.36, 26.02], [0.0, 9.17, 26.02], [1.78, 0.36, 24.42], [0.04, 9.18, 22.83], [1.79, 0.34, 22.19], [0.03, 9.13, 20.64], [0.92, 7.7, 32.99], [-0.85, 7.7, 33.0], [0.03, 6.23, 31.42], [-0.88, 7.7, 29.83], [0.02, 6.24, 29.18], [-0.88, 7.7, 27.62], [0.89, 7.7, 26.02], [-0.0, 6.23, 26.02], [-0.88, 7.7, 24.43], [0.02, 6.23, 22.83], [-0.91, 7.71, 22.22], [-0.04, 6.29, 20.69], [-1.74, 9.17, 32.99], [1.81, 9.17, 33.0], [2.68, 7.7, 31.42], [1.78, 9.17, 29.83], [2.68, 7.7, 29.18], [1.78, 9.17, 27.62], [-1.76, 9.17, 26.02], [2.66, 7.7, 26.02], [1.77, 9.17, 24.43], [2.67, 7.71, 22.84], [1.77, 9.19, 22.2], [2.67, 7.77, 20.69], [0.91, 4.76, 32.99], [-0.85, 4.76, 33.0], [0.02, 3.29, 31.42], [-0.88, 4.76, 29.83], [0.02, 3.3, 29.18], [-0.88, 4.76, 27.62], [0.89, 4.76, 26.02], [-0.0, 3.3, 26.02], [-0.88, 4.76, 24.43], [0.05, 3.3, 22.82], [-0.89, 4.76, 22.17], [0.12, 3.31, 20.68], [3.57, 6.23, 32.99], [1.81, 6.23, 33.0], [2.68, 4.76, 31.42], [1.77, 6.23, 29.83], [2.68, 4.77, 29.18], [1.78, 6.23, 27.62], [3.55, 6.23, 26.02], [2.65, 4.76, 26.02], [1.77, 6.23, 24.42], [2.69, 4.76, 22.76], [1.77, 6.24, 22.15], [2.68, 4.79, 20.56], [0.91, 1.82, 32.99], [4.46, 1.83, 33.0], [0.02, 0.35, 31.42], [4.43, 1.83, 29.83], [0.02, 0.36, 29.18], [4.43, 1.83, 27.62], [0.89, 1.83, 26.02], [-0.01, 0.36, 26.02], [4.44, 1.82, 24.42], [0.03, 0.36, 22.84], [4.45, 1.82, 22.18], [0.09, 0.36, 20.68], [3.57, 3.29, 32.99], [1.8, 3.29, 33.0], [2.68, 1.82, 31.42], [1.77, 3.3, 29.83], [2.68, 1.83, 29.18], [1.77, 3.29, 27.62], [3.54, 3.3, 26.02], [2.65, 1.83, 26.02], [1.79, 3.3, 24.41], [2.71, 1.83, 22.8], [1.83, 3.29, 22.16], [2.73, 1.71, 20.62]], "largest_force_eV_per_A": 0.032}, "run_times": ["structure search with the learned potential PET-MAD and D3 (124 atoms): 261 s on 16 vCPUs (AMD EPYC).", "r²SCAN+rVV10 relaxation of a slab in our DFT code, 3 runs (40 to 124 atoms): 25 to 185 s each on 16 vCPUs (AMD EPYC).", "r²SCAN+rVV10 single point of a slab in our DFT code, 3 runs (40 to 124 atoms): 34 to 206 s each on 16 vCPUs (AMD EPYC)."]}